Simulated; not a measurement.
{"formula": "Sr2LuIrO6", "space_group": "P2_1/c", "property": "phonon spectrum", "method": {"name": "harmonic phonons by finite displacements in r²SCAN", "program": "The DFT code for the forces and phonopy 4.13 for the interpolation, with our own scripts for the force constants and sums", "known_error": "In our tests on crystals that r²SCAN makes magnetic metals, the highest optical frequency at Γ, without any longitudinal shift, was typically 4% from the measured one and at worst 19% (12 crystals), but it gave a stable ferromagnet (hcp Co) a large imaginary mode in two programs."}, "notes": ["The force constants are from frozen waves at 8 distinct wavevectors, on a superlattice that is at least 11 Å across.", "The electrons are smeared by 0.15 eV, which weakens any anomaly that comes from the Fermi surface.", "The sums over the modes are given whether or not the crystal survives to each temperature, and leave out anharmonicity, thermal expansion, the electrons' part and the spins' part.", "The k-points can move a metal's low modes far: in our tests a denser mesh raised one by half in one metal, and made a large imaginary one real in another.", "The spectrum is that of this magnetic state, and weak moments that the real metal lacks could hide an instability.", "An instability that the Fermi surface causes between the calculated wavevectors could be missed, as could a weak one to a uniform strain.", "The Debye temperature is that of a Debye spectrum with the same mean frequency, and can lie far from the usual one, which rests on the sound waves.", "The dispersion's lines are in the reciprocal axes of the conventional cell, and run from Γ up to the wave that doubles the primitive cell. A point with * is interpolated, which is least sure for the lowest branches, and can make a real mode imaginary.", "Wavevectors q are in the reciprocal axes of the conventional cell.", "The values leave out spin–orbit coupling.", "The remaining notes are on the crystal's structure and ground state.", "Without a U, r²SCAN can turn an insulating oxide or halide with moments into a metal.", "The magnetic orders were compared without spin–orbit coupling, which is strong on Ir, and can change which is lowest.", "r²SCAN can give a metal moments that are too large, or that the real one lacks, and can choose the wrong order."], "caution": "Some of these results are doubtful; see the notes after them.", "structure": {"cell": {"a": 5.744, "b": 5.744, "c": 9.919, "beta": 125.1}, "sites": [["Sr", "4e", 0.2566, 0.0278, 0.7511], ["Lu", "2a", 0, 0, 0], ["Ir", "2d", 0.5, 0, 0.5], ["O", "4e", 0.1993, 0.0107, 0.2626], ["O", "4e", 0.2641, 0.7068, 0.0327], ["O", "4e", 0.3287, 0.2301, 0.0338]], "relaxed_in": "r²SCAN", "starting_structure": "a calculated one from the Materials Project"}, "values": {"has_imaginary_modes": false, "highest_frequency_cm-1": 775, "optical_frequencies_at_gamma_cm-1": [81, 86, 86, 102, 104, 106, 110, 113, 116, 118, 120, 128, 129, 133, 138, 139, 142, 159, 174, 185, 187, 188, 194, 203, 215, 226, 262, 284, 289, 290, 301, 304, 318, 327, 336, 339, 350, 361, 361, 367, 372, 379, 379, 407, 416, 418, 575, 582, 583, 585, 585, 590, 592, 596, 596, 725, 775], "frequencies_at_zone_boundary_cm-1": {"q = (0, 0, 1/2)": [53, 53, 54, 54, 100, 100, 107, 107, 110, 110, 112, 112, 119, 119, 133, 133, 143, 143, 153, 153, 161, 161, 164, 164, 196, 196, 202, 202, 234, 234, 284, 284, 298, 298, 313, 313, 331, 331, 344, 344, 362, 362, 378, 378, 383, 383, 394, 394, 539, 539, 562, 562, 584, 584, 595, 595, 616, 616, 760, 760], "q = (1/2, 0, 0)": [61, 72, 79, 86, 90, 95, 97, 99, 102, 108, 115, 120, 134, 135, 147, 148, 149, 156, 158, 162, 163, 164, 166, 170, 170, 171, 187, 194, 232, 238, 265, 267, 307, 308, 312, 314, 324, 333, 343, 346, 348, 359, 364, 373, 373, 378, 427, 427, 502, 518, 522, 538, 612, 613, 614, 614, 618, 618, 758, 758], "q = (1/2, 1/2, 1/2)": [67, 67, 83, 83, 84, 84, 102, 102, 104, 104, 113, 113, 114, 114, 118, 118, 122, 122, 165, 165, 174, 174, 190, 190, 200, 200, 217, 217, 256, 256, 292, 292, 300, 300, 312, 312, 321, 321, 334, 334, 359, 359, 375, 375, 402, 402, 418, 418, 422, 422, 581, 581, 586, 586, 590, 590, 593, 593, 727, 727], "q = (0, 1/2, 1/2)": [69, 69, 84, 84, 90, 90, 99, 99, 100, 100, 120, 120, 143, 143, 148, 148, 156, 156, 161, 161, 166, 166, 168, 168, 178, 178, 186, 186, 233, 233, 280, 280, 305, 305, 318, 318, 326, 326, 344, 344, 358, 358, 368, 368, 374, 374, 415, 415, 502, 502, 524, 524, 609, 609, 615, 615, 617, 617, 757, 757], "q = (1/2, 0, 1/2)": [72, 72, 76, 76, 93, 93, 96, 96, 109, 109, 116, 116, 122, 122, 140, 140, 147, 147, 155, 155, 170, 170, 175, 175, 177, 177, 196, 196, 237, 237, 281, 281, 288, 288, 325, 325, 334, 334, 337, 337, 346, 346, 359, 359, 406, 406, 412, 412, 521, 521, 549, 549, 590, 590, 614, 614, 616, 616, 753, 753], "q = (0, 1/2, 0)": [73, 73, 82, 82, 92, 92, 93, 93, 104, 104, 116, 116, 125, 125, 144, 144, 147, 147, 166, 166, 167, 167, 175, 175, 181, 181, 204, 204, 232, 232, 285, 285, 306, 306, 314, 314, 319, 319, 347, 347, 358, 358, 367, 367, 385, 385, 409, 409, 524, 524, 531, 531, 591, 591, 610, 610, 618, 618, 752, 752], "q = (1/2, 1/2, 0)": [75, 75, 79, 79, 93, 93, 96, 96, 100, 100, 106, 106, 120, 120, 122, 122, 160, 160, 169, 169, 174, 174, 177, 177, 192, 192, 205, 205, 248, 248, 290, 290, 299, 299, 305, 305, 321, 321, 342, 342, 350, 350, 364, 364, 406, 406, 420, 420, 468, 468, 574, 574, 588, 588, 592, 592, 612, 612, 732, 732]}, "dispersion_cm-1": {"(ζ, 0, 0)": {"ζ = 0": [0, 0, 0, 81, 86, 86, 102, 104, 106, 110, 113, 116, 118, 120, 128, 129, 133, 138, 139, 142, 159, 174, 185, 187, 188, 194, 203, 215, 226, 262, 284, 289, 290, 301, 304, 318, 327, 336, 339, 350, 361, 361, 367, 372, 379, 379, 407, 416, 418, 575, 582, 583, 585, 585, 590, 592, 596, 596, 725, 775], "ζ = 1/4*": [53, 55, 73, 78, 91, 92, 97, 101, 110, 112, 115, 119, 122, 123, 123, 137, 137, 144, 149, 150, 156, 171, 174, 180, 187, 191, 193, 204, 231, 244, 279, 279, 298, 301, 313, 320, 327, 337, 341, 341, 354, 355, 363, 368, 374, 402, 405, 418, 471, 543, 544, 557, 596, 599, 604, 605, 611, 611, 747, 765], "ζ = 1/2": [61, 72, 79, 86, 90, 95, 97, 99, 102, 108, 115, 120, 134, 135, 147, 148, 149, 156, 158, 162, 163, 164, 166, 170, 170, 171, 187, 194, 232, 238, 265, 267, 307, 308, 312, 314, 324, 333, 343, 346, 348, 359, 364, 373, 373, 378, 427, 427, 502, 518, 522, 538, 612, 613, 614, 614, 618, 618, 758, 758]}, "(0, ζ, 0)": {"ζ = 0": [0, 0, 0, 81, 86, 86, 102, 104, 106, 110, 113, 116, 118, 120, 128, 129, 133, 138, 139, 142, 159, 174, 185, 187, 188, 194, 203, 215, 226, 262, 284, 289, 290, 301, 304, 318, 327, 336, 339, 350, 361, 361, 367, 372, 379, 379, 407, 416, 418, 575, 582, 583, 585, 585, 590, 592, 596, 596, 725, 775], "ζ = 1/4*": [41, 46, 70, 79, 87, 92, 100, 101, 105, 109, 116, 120, 121, 124, 125, 126, 143, 147, 149, 155, 161, 172, 180, 182, 186, 194, 194, 216, 226, 248, 286, 295, 296, 299, 309, 315, 317, 333, 348, 350, 353, 360, 370, 376, 376, 377, 410, 413, 463, 542, 550, 566, 591, 592, 598, 599, 607, 615, 739, 765], "ζ = 1/2": [73, 73, 82, 82, 92, 92, 93, 93, 104, 104, 116, 116, 125, 125, 144, 144, 147, 147, 166, 166, 167, 167, 175, 175, 181, 181, 204, 204, 232, 232, 285, 285, 306, 306, 314, 314, 319, 319, 347, 347, 358, 358, 367, 367, 385, 385, 409, 409, 524, 524, 531, 531, 591, 591, 610, 610, 618, 618, 752, 752]}, "(0, 0, ζ)": {"ζ = 0": [0, 0, 0, 81, 86, 86, 102, 104, 106, 110, 113, 116, 118, 120, 128, 129, 133, 138, 139, 142, 159, 174, 185, 187, 188, 194, 203, 215, 226, 262, 284, 289, 290, 301, 304, 318, 327, 336, 339, 350, 361, 361, 367, 372, 379, 379, 407, 416, 418, 575, 582, 583, 585, 585, 590, 592, 596, 596, 725, 775], "ζ = 1/4*": [28, 28, 59, 72, 73, 98, 101, 107, 108, 110, 114, 115, 125, 125, 129, 133, 134, 137, 141, 146, 157, 166, 180, 184, 190, 191, 201, 213, 225, 252, 284, 288, 293, 301, 308, 315, 333, 334, 335, 351, 356, 363, 367, 381, 381, 383, 401, 405, 462, 565, 570, 576, 584, 587, 595, 596, 607, 607, 738, 772], "ζ = 1/2": [53, 53, 54, 54, 100, 100, 107, 107, 110, 110, 112, 112, 119, 119, 133, 133, 143, 143, 153, 153, 161, 161, 164, 164, 196, 196, 202, 202, 234, 234, 284, 284, 298, 298, 313, 313, 331, 331, 344, 344, 362, 362, 378, 378, 383, 383, 394, 394, 539, 539, 562, 562, 584, 584, 595, 595, 616, 616, 760, 760]}}, "density_of_states": {"bin_width_cm-1": 40, "percent_of_modes": [0, 5, 16, 12, 12, 3, 2, 9, 10, 6, 4, 1, 2, 3, 5, 6, 0, 0, 3, 0]}, "mean_frequency_cm-1": 293, "mean_frequency_by_element_cm-1": {"Sr": 120, "Lu": 145, "Ir": 206, "O": 389}, "debye_temperature_of_the_mean_frequency_K": 562, "widest_gap_cm-1": 101, "branch_groups": [{"branches": 28, "range_cm-1": [0, 217], "kinetic_energy_percent": {"Sr": 42, "O": 21, "Lu": 21, "Ir": 16}}, {"branches": 30, "range_cm-1": [225, 624], "kinetic_energy_percent": {"O": 93}}, {"branches": 2, "range_cm-1": [725, 775], "kinetic_energy_percent": {"O": 97}}], "zero_point_energy_meV_per_atom": 54.5, "vibrational_free_energy_meV_per_atom": {"50 K": 54, "100 K": 52, "200 K": 39, "298 K": 18, "600 K": -84, "1000 K": -277}, "vibrational_entropy_J_per_K_mol_atoms": {"50 K": 2.0, "100 K": 7.0, "200 K": 16.7, "298 K": 24.3, "600 K": 39.9, "1000 K": 52.2}, "isochoric_heat_capacity_J_per_K_mol_atoms": {"50 K": 4.5, "100 K": 10.4, "200 K": 17.3, "298 K": 20.5, "600 K": 23.6, "1000 K": 24.4}, "isochoric_specific_heat_at_298_K_J_per_g_K": 0.322, "mean_on_site_force_constant_N_per_m": {"Sr": 86, "Lu": 250, "Ir": 698, "O": 170}, "rms_displacement_along_one_axis_at_298_K_Å": {"Sr": 0.09, "Lu": 0.06, "Ir": 0.051, "O": 0.09}, "rms_displacement_along_one_axis_at_0_K_Å": {"Sr": 0.042, "Lu": 0.028, "Ir": 0.025, "O": 0.059}, "rms_displacement_by_axis_at_298_K_Å": {"Sr": {"a": 0.088, "b": 0.093, "c": 0.088}, "Lu": {"a": 0.06, "b": 0.06, "c": 0.06}, "Ir": {"a": 0.051, "b": 0.052, "c": 0.051}, "O": {"a": 0.088, "b": 0.092, "c": 0.089}}}, "ground_state": {"method": "r²SCAN", "program": "dft", "energy_above_hull_meV_per_atom": 0, "magnetic_order": "ferromagnetic"}, "notes_on_the_results": {"notes": ["The zone's boundary is listed only where a wave doubles the cell. The softest mode there has 34% of its kinetic energy on Sr, 29% on Lu, 23% on Ir and 13% on O.", "It's calculated as a metal, without LO–TO splitting, so if the real crystal has a gap, the top of each band of modes may be too low.", "The forces are those of its calculated ferromagnetic order at 0 K.", "The remaining notes are on the crystal's structure and ground state.", "The gap depends on the magnetic order: on the k-points of the final runs in r²SCAN, an order with opposed spins at +18.1 meV per Ir has a gap of about 0.3 eV, where the given order has none.", "Spin–orbit coupling takes the ground state's density of states at the Fermi level from 0.32 to 0.24 per eV per atom.", "By the formula's charges, its Ir has four 5d electrons, and in an octahedron spin–orbit coupling usually leaves such an ion with no moment (J = 0). So the real crystal may well have no moments on Ir, and no order of them. In our tests K₂OsBr₆ and Ba₂YIrO₆ kept their moments even with the coupling, though both are really non-magnetic (Warzanowski et al., doi:10.1103/PhysRevB.108.125120, 2023; and Hammerath et al., arXiv:1707.06027, 2017)."]}, "run_times": {"this_property": ["r²SCAN single point, 145 runs (spin-polarised): from 25 s (20 atoms, 192 k-points) to 3.8 min (40 atoms, 96 k-points) on 16 vCPUs (AMD EPYC), summing to 5.3 h.", "phonopy, phonon spectrum and thermal properties from given force constants (20 atoms): 2 s on 4 vCPUs (AMD EPYC).", "phonopy, phonon density of states from given force constants (20 atoms): 2 s on 4 vCPUs (AMD EPYC).", "phonopy, phonon dispersion from given force constants (20 atoms): 2 s on 4 vCPUs (AMD EPYC).", "Together these used 85 vCPU-hours."]}}